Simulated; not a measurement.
{"step": "CH3OH* → CH3* + OH*", "covered_by": "O*, 12 in the cell, or 10.7 a nm²", "face": "Mo(110)", "about": "Part of a network of reactions for the thermal atomic layer deposition of Mo on itself. The slab was cut from the crystal at rev-vdW-DF2's lattice (a = 3.149 Å), and is 6.7 Å thick, with its lowest 50% of atoms held. In rev-vdW-DF2's tests of this slab with Cl, CO and an adatom, a finer k-mesh than the energies' moved an energy of adsorption by up to 0.03 eV (1.5%), a wider cell (where the site was the same) by 0.02 eV (0.8%), and more held layers by 0.02 eV (0.9%), where the percentages are of those energies' mean size. ", "method": "Plane-wave PAW DFT in our DFT code. rev-vdW-DF2 made the structures and vibrations, from starts that learned potentials proposed, and r²SCAN+rVV10, optB88-vdW and RPBE are single points on those structures. optB88-vdW is close kin to rev-vdW-DF2, so their agreement shows little. RPBE has no dispersion, so it binds large fragments too weakly, to the slab and to each other. A star marks what is adsorbed. Energies are electronic, with no zero-point energy unless they say so. PET-MAD ran with D3 dispersion. The slab is Mo64, with its lowest 32 atoms held, in a cell of 1.12 nm² by 25 Å, with a dipole correction. Its k-mesh is 2×2 shifted for structures and 3×3 for energies, which are extrapolated from a Gaussian smearing of 0.2 eV. Each energy had a search for lower electronic states. rev-vdW-DF2's also tested for a magnet, and the other methods have spin only where it found one. In a bond or a structure the slab's atoms are marked (s) and the layer's (l), and z is from the slab's highest atom under the layer alone. Atoms count as bonded within 1.22 times the sum of their covalent radii plus 0.1 Å, and hollows of different stacking aren't told apart. Wavenumbers are with the slab held still, so by the reduced mass the stretch of a bond to one of its atoms is too low, by up to about half where that atom is much the lighter. The layer is held still too, so the stretch of a heavy atom's bond to one of its light atoms can be several times too low. The layer's copies are spectators, and whatever the equation names is added to them. Every structure has that same count, which stay whole on the slab but are arranged anew, and its energy is taken against the layer alone, as its own search arranged it, which needn't be the lowest way. What is added can squeeze the spectators into the rest of a small cell, which can cost more than on a wide face at this coverage. Only a metal atom that is added, bare or in a complex, may bond to spectators, and not if one of its ligands is their like. Any other bond to one counts as another species, and so as another step. Whether such a layer would form, or last at a process's temperature, isn't tested here. Each reactant and product is at its lowest found, in a cell of its own with the whole layer.", "the_layer_alone_in_rev-vdW-DF2": {"copies_by_their_bonds": {"O to 3 Mo": 11, "O to 4 Mo": 1}}, "search": "The learned potential PET-MAD began 18 scans and 40 guesses with the bonds half made, tried tops in 112 further arrangements of the spectators, and refined the lowest. DFT tried 2 of its lowest paths, and a lower one may exist. Moves between sites, of the spectators too, are taken to be faster than the step.", "known_errors": ["Against 15 barriers of small molecules on Ru, Rh, Ir and NiAl, derived from measurements (three are those of functionals that match molecular beams, one of them RPBE), the mean absolute error was 0.41 eV (46% of the mean size) in rev-vdW-DF2, 0.50 (55%) in r²SCAN+rVV10, 0.35 (39%) in optB88-vdW and 0.16 (18%) in RPBE. On average rev-vdW-DF2 put the 7 from the gas 0.56 eV (77%) too low, the 5 splittings on the surface 0.29 eV (31%) too low and the 3 recombinations 0.28 eV (22%) too high. In rev-vdW-DF2, 29 differences between them of over 0.2 eV (0.87 on average) were 58% off, and 86% had the right sign. So rev-vdW-DF2 missed our pass mark (0.2 eV and 25%, with differences under 50% off and 85% right in sign). RPBE met it. Trends between faces are barely tested. No measured case had a halogen, a precursor or a large ligand, or was on Mo or a silicide.", "That check is of clean faces. Among spectators only two values were checked, water's binding among O on Ru and CO's barrier to burning among O on Rh (with 0.44 of a layer, against the measured 0.5), and the mean absolute error was 0.18 eV (20% of the mean size) in rev-vdW-DF2, 0.33 (37%) in r²SCAN+rVV10, 0.18 (21%) in optB88-vdW and 0.27 (30%) in RPBE. These are too few for a pass.", "A lower arrangement may exist. A fragment that is no step's reactant has seldom had such a start.", "Of 161 random states and tops on covered faces, a search twice as long from another seed found one lower by over 0.1 eV for 29 (18%), by 1.12 eV at most, and only a higher one for 25. It found one for 1 of the 2 that had none.", "In 14 random cases with no spin in the narrower cells, VASP's r²SCAN+rVV10 gave the saddles' heights over their two ends within 0.008 eV of this program's on average (1.0% of their mean size), and 0.04 eV at worst."], "outcome": "The top is a saddle that was converged on DFT's forces, with a negative curvature along its mode. DFT relaxations from its two sides gave the structures before and after it. Those could stop at 0.05 eV/Å, so either may be a shelf and no true minimum.", "top_above_the_reactants_eV": {"covered": {"rev-vdW-DF2": 1.34, "r²SCAN+rVV10": 1.36, "optB88-vdW": 1.31, "RPBE": 1.39, "range": "0.08 eV, 6% of their mean size (0.05 eV without RPBE)"}, "clean": {"rev-vdW-DF2": 1.03, "r²SCAN+rVV10": 1.15, "optB88-vdW": 1.02, "RPBE": 1.25}}, "top_above_the_free_molecule_eV": {"covered": {"rev-vdW-DF2": 0.31, "r²SCAN+rVV10": 0.17, "optB88-vdW": 0.22, "RPBE": 1.15, "range": "0.98 eV, 212% of their mean size (0.14 eV without RPBE)", "signs": "agree"}, "clean": {"rev-vdW-DF2": 0.19, "r²SCAN+rVV10": 0.19, "optB88-vdW": 0.15, "RPBE": 0.98}}, "top_above_the_products_eV": {"covered": {"rev-vdW-DF2": 2.71, "r²SCAN+rVV10": 2.9, "optB88-vdW": 2.57, "RPBE": 2.39, "range": "0.51 eV, 19% of their mean size (0.33 eV without RPBE)"}, "clean": {"rev-vdW-DF2": 2.99, "r²SCAN+rVV10": 3.33, "optB88-vdW": 2.93, "RPBE": 2.82}}, "reaction_energy_eV": {"covered": {"rev-vdW-DF2": -1.37, "r²SCAN+rVV10": -1.54, "optB88-vdW": -1.26, "RPBE": -1.0, "range": "0.54 eV, 42% of their mean size (0.28 eV without RPBE)", "signs": "agree"}, "clean": {"rev-vdW-DF2": -1.97, "r²SCAN+rVV10": -2.18, "optB88-vdW": -1.91, "RPBE": -1.57}}, "rise_of_the_top_from_the_clean_face_eV": {"rev-vdW-DF2": 0.12, "r²SCAN+rVV10": -0.02, "optB88-vdW": 0.07, "RPBE": 0.17, "range": "0.19 eV, of values near zero (0.14 eV without RPBE)", "signs": "too near zero to tell"}, "rates": {"about": "By transition-state theory, at kT/h over the highest in free energy of the top and the two sides, with no tunnelling, diffusion or count of equivalent paths. Where two fragments meet, a constant is per site, and is to be multiplied by both coverages. The adsorbate's atoms vibrate harmonically on a rigid slab, with imaginary modes and those under 50 cm⁻¹ raised to that, which understates the entropy of what is loosely bound. They leave out the layer's own vibrations and the entropy of its arrangements.", "°C": [200, 300, 400], "forward": {"rev-vdW-DF2_zero_point_change_to_the_top_eV": -0.17, "rev-vdW-DF2_prefactor_over_the_top_at_300_°C_per_s": "2.1e+13", "log10_rate_constant_per_s": {"rev-vdW-DF2": [0.7, 3.0, 4.6], "r²SCAN+rVV10": [0.5, 2.8, 4.5], "optB88-vdW": [1.0, 3.2, 4.8], "RPBE": [0.1, 2.5, 4.2], "range": [0.9, 0.7, 0.6], "range_without_RPBE": [0.5, 0.4, 0.3]}}, "backward": {"rev-vdW-DF2_zero_point_change_to_the_top_eV": -0.05, "rev-vdW-DF2_prefactor_over_the_top_at_300_°C_per_s": "2.6e+14", "log10_rate_constant_per_s": {"rev-vdW-DF2": [-14.1, -9.0, -5.5], "r²SCAN+rVV10": [-16.1, -10.6, -6.8], "optB88-vdW": [-12.6, -7.8, -4.4], "RPBE": [-10.7, -6.2, -3.0], "range": [5.4, 4.4, 3.8], "range_without_RPBE": [3.5, 2.8, 2.4]}}, "from_the_gas": {"about": "Of an ideal gas that is trapped at every collision, and then either leaves or takes this step, on 15 sites a nm². It assumes a free way to where the path begins, which may be a ready hole in the layer, so the real chance may be orders of magnitude lower.", "collisions_per_site_and_s_at_10_Pa": [14000.0, 13000.0, 12000.0], "log10_chance_per_collision_if_the_way_in_is_free": {"rev-vdW-DF2": [-5.6, -5.0, -4.5], "r²SCAN+rVV10": [-4.1, -3.7, -3.5], "optB88-vdW": [-4.6, -4.2, -3.9], "RPBE": [-14.6, -12.4, -10.8], "range": [10.5, 8.7, 7.3], "range_without_RPBE": [1.5, 1.3, 1.0]}}}, "in_rev-vdW-DF2": {"apart": {"CH3OH*": "O to 2 Mo", "CH3*": "C to 3 Mo", "OH*": "O to 3 Mo"}, "along_the_path": {"before": {"eV_against_the_top_on_the_structures_mesh": -1.24, "parting_C1–O5_Å": 1.46, "bonded": "O to 2 Mo"}, "top": {"eV_against_the_top_on_the_structures_mesh": 0.0, "parting_C1–O5_Å": 2.27, "bonded": "O to 2 Mo"}, "after": {"eV_against_the_top_on_the_structures_mesh": -1.91, "parting_C1–O5_Å": 2.96, "bonded": "C to 2 Mo; O to 2 Mo"}}, "at_the_top": {"bonds_to_the_slab_Å": {"O5–Mo(s)": [2.15, 2.16]}, "own_bonds_Å": {"C1–H2": 1.09, "C1–H3": 1.09, "C1–H4": 1.09, "O5–H6": 0.98}, "bader_charge_e": -0.28, "bader_charges_e": {"C1": -0.0, "H2": 0.09, "H3": 0.08, "H4": 0.05, "O5": -1.06, "H6": 0.57}, "work_function_eV": {"the_layer_alone": 5.94, "with_it": 5.25}, "moment_of_the_cell_μB": 0.61, "wavenumbers_cm-1": "264i 17 78 95 203 332 354 454 537 685 788 846 1352 1357 3012 3173 3216 3515", "to_the_nearest_spectators_Å": ["H6–O(l) 2.18", "O5–O(l) 2.69", "H4–O(l) 2.79"], "structure_Å": "C1 0.00 0.00 3.16; H2 1.06 -0.10 3.39; H3 -0.74 -0.56 3.72; H4 -0.34 0.87 2.61; O5 0.07 -1.65 1.61; H6 -0.15 -2.41 2.19; Mo(s) 1.38 -1.90 -0.09; Mo(s) -1.31 -1.72 -0.03; O(l) -1.77 -3.38 1.11; O(l) 2.23 -0.23 0.85; O(l) 1.25 2.40 0.89"}}, "run_times": ["a search for a fragment's layers with the learned potential PET-MAD (89 atoms): 1,288 s on 16 vCPUs (AMD EPYC).", "anneals by molecular dynamics, and relaxations with a learned potential, and not DFT (76 atoms): 125 s on one shared H100.", "relaxations with a learned potential, and not DFT (76 atoms): 2 s on one shared H100.", "rev-vdW-DF2 relaxation of a slab in our DFT code, 5 runs (76 atoms): 40 to 87 s each on 16 vCPUs (AMD EPYC).", "rev-vdW-DF2 single point on a slab in our DFT code, with a search for lower electronic states, 5 runs (76 to 82 atoms): 20 to 798 s each on 16 vCPUs (AMD EPYC, Intel Xeon).", "a search for a fragment's poses with the learned potential PET-MAD (70 atoms): 112 s on 16 vCPUs (AMD EPYC).", "a search for a step's saddles with the learned potential PET-MAD, 2 runs (70 to 82 atoms): 973 to 976 s each on 16 vCPUs (AMD EPYC).", "a search for a fragment's poses among spectators with the learned potential PET-MAD (82 atoms): 244 s on 16 vCPUs (AMD EPYC).", "rev-vdW-DF2 search for a saddle and its ends in our DFT code, with the learned potential PET-MAD choosing the steps, 2 runs (82 atoms): 643 to 1,493 s each on 16 vCPUs (AMD EPYC).", "r²SCAN+rVV10 single point on a slab in our DFT code, with a search for lower electronic states, 3 runs (76 to 82 atoms): 150 to 412 s each on 16 vCPUs (AMD EPYC).", "optB88-vdW single point on a slab in our DFT code, with a search for lower electronic states, 3 runs (76 to 82 atoms): 68 to 278 s each on 16 vCPUs (AMD EPYC).", "RPBE single point on a slab in our DFT code, with a search for lower electronic states, 3 runs (76 to 82 atoms): 35 to 296 s each on 16 vCPUs (AMD EPYC).", "rev-vdW-DF2 force constants of an adsorbate by finite differences in our DFT code, 2 runs (82 atoms): 601 to 924 s each on 16 vCPUs (AMD EPYC)."]}